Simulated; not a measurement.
{"formula": "La3YAu4", "space_group": "P4/mmm", "property": "Bader charges", "method": {"name": "r²SCAN, with Bader's analysis of the density", "program": "our DFT code", "known_error": "In our tests on over 100 crystals, our DFT code's and VASP's mean charges of an element differed by 0.01 e in the median, and by about 0.3 e at most, in perchlorates, where our DFT code's match a calculation with all the electrons."}, "notes": ["Sites are numbered by element in the order of the structure's list, and are given only where an element's atoms differ by 0.05 e or more.", "A Bader charge is not an oxidation state: in a salt it's usually smaller, and in an alloy it also counts how the atoms share the space.", "Our own script averages the atoms' charges, and gives any maximum of the density on a bond between two like atoms of a non-metal or metalloid to those atoms.", "Electrons between the atoms, as in an electride, count as an atom's unless the density has a maximum there.", "The values leave out spin–orbit coupling."], "values": {"mean_charges_e": {"La": 1.48, "Y": 1.75, "Au": -1.55}, "charges_of_unlike_sites_e": {"Au1": -1.49, "Au2": -1.6}, "mean_basin_volumes_Å3": {"La": 22.7, "Y": 15.7, "Au": 30.7}}, "structure": {"cell": {"a": 3.706, "c": 15.04}, "sites": [["La", "1a", 0, 0, 0], ["La", "2g", 0, 0, 0.256], ["Y", "1b", 0, 0, 0.5], ["Au", "2h", 0.5, 0.5, 0.1272], ["Au", "2h", 0.5, 0.5, 0.391]], "relaxed_in": "r²SCAN", "starting_structure": "a calculated one from the Alexandria database"}, "ground_state": {"method": "r²SCAN", "program": "our DFT code", "energy_above_hull_meV_per_atom": 63, "magnetic_order": "none"}, "run_times": {"this_property": ["Our DFT code, r²SCAN single point with Bader charges (8 atoms, 484 k-points): 40 s on 4 vCPUs (Intel Xeon)."]}}